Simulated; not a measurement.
{"formula": "SrAl4O7", "space_group": "C2/c", "property": "point defect", "of": {"defect": "Li on Sr's site"}, "method": {"name": "HSE06 supercell at one k-point, with the atoms held where r²SCAN left them after a search in PBEsol, and corrected for its size", "program": "VASP 6.6.1, with our DFT code for the band gap and the permittivities, and pydefect 0.10.1 for the correction", "known_error": "Only two deep acceptors' levels were checked, which were 0.06 and 0.13 eV deeper than measured; it binds localised holes less deeply than our study in r²SCAN, by up to 2 eV in the widest gaps."}, "notes": ["Charges from +1 to −1 were calculated, in a supercell of 96 atoms whose images lie 10.6 Å apart. There, at one mean-value k-point, away from Γ, VASP relaxed eleven defect structures with PBEsol, and then, with r²SCAN, the best at each charge that the defect held. A relaxation stops, often at its first step in the second functional, once it is predicted to gain under 4 meV more in the first or 8 meV in the second, and that gain is counted. One that runs out of steps may have up to 50 meV left. The size correction (after Kumagai and Oba) uses a static permittivity of 5.8 to 9.1 by axis.", "Only the nearest neighbours are listed, so longer bonds may be left out.", "The remaining notes are on the crystal's structure and ground state.", "The gap in r²SCAN is typically 20 to 30% too narrow, by our tests."], "caution": "Some of these results are doubtful; see the notes after them.", "structure": {"cell": {"a": 13.059, "b": 9.03, "c": 5.549, "beta": 106.18}, "sites": [["Sr", "4e", 0, 0.1894, 0.25], ["Al", "8f", 0.1215, 0.4402, 0.7654], ["Al", "8f", 0.1685, 0.0867, 0.7942], ["O", "4e", 0, 0.475, 0.25], ["O", "8f", 0.119, 0.0377, 0.045], ["O", "8f", 0.1249, 0.259, 0.6704], ["O", "8f", 0.1903, 0.445, 0.0971]], "relaxed_in": "r²SCAN", "starting_structure": "a measured one from the Crystallography Open Database"}, "values": {"host_band_gap_eV": 5.55, "stable_charges": [0, -1], "further_charges_may_be_stable": true, "transition_levels": [{"charges": "0/-1", "above_valence_band_eV": 0.8, "below_conduction_band_eV": 4.75}]}, "ground_state": {"method": "r²SCAN", "program": "our DFT code", "energy_above_hull_meV_per_atom": 13, "magnetic_order": "none"}, "notes_on_the_results": {"notes": ["VASP then ran HSE06 on two of the defect's structures and on the perfect cell, with the atoms held. Those are the states that were stable in r²SCAN or might become so, and the hybrid hasn't tested any other charge. The valence-band top is the perfect cell's highest level, moved by r²SCAN's step from its k-point to the true top, and the gap of 5.5 eV is HSE06's by our DFT code.", "As the Fermi level rises through the gap, the defect's charge goes from 0 to −1. (0/−1) lies 0.80 eV above the valence-band top and 4.75 eV below the conduction-band bottom. No positive state was found to be stable in the gap (but no starting structure put a second hole into the first one's distortion).", "Counting from the valence-band top, the study from r²SCAN's energies, in the same gap, has (0/−1) at 1.67 eV. That study's energy at a charge of 0 isn't plain r²SCAN's, whose self-interaction tends to spread a carrier. The trapped hole's energy is taken from its orbital, as calculated in the same structure without that carrier.", "At a charge of −1, it has 3 O at 2.06 to 2.33 Å, where Sr had 7 O at 2.53 to 2.81 Å (of which 4 O are now 2.88 to 3.41 Å away), and lies 0.5 Å off the site. At a charge of 0, with one unpaired electron and 64% of the atoms' spin on one O, it has 3 O at 2.01 to 2.20 Å, where Sr had 7 O at 2.53 to 2.81 Å (of which 4 O are now 2.83 to 3.27 Å away), and lies 0.8 Å off the site.", "With self-interaction taken out, the study in r²SCAN traps a hole 1.67 eV from the valence-band top, at a charge of 0. Methods can differ by half an eV or more on such a carrier, even on one structure.", "HSE06 often makes so wide a gap too narrow, by a few tenths of an eV or, in the widest, by over 2 eV, so levels may lie further from one edge or both than is given, and one just inside the true gap may be missed."]}, "run_times": {"this_property": ["Our DFT code, r²SCAN single point (24 atoms, 32 k-points): 7 s on 4 vCPUs (AMD EPYC 9R45).", "Our DFT code, HSE06 single point (24 atoms, 24 k-points): 47 s on 16 vCPUs (AMD EPYC).", "Our DFT code, r²SCAN single point with band energies (24 atoms, 60 k-points, bands at 4 k-points): 12 s on 4 vCPUs (AMD EPYC).", "Our DFT code, r²SCAN DFPT Γ-point phonons, permittivity and Born charges with their ground state (24 atoms, 32 k-points, further k-points of its own for the field's response): 2.1 min on 4 vCPUs (Intel Xeon 6975P-C).", "pydefect, finite-size charge corrections, 19 runs: 2 to 4 s each on 4 vCPUs, summing to 50 s.", "Its runs, timed or not, include those on the perfect crystal, and the semilocal search for the defect's structures."]}}